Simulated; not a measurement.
{"conductor": "Cu (fcc)", "boundary": "Σ51 (117)[1-10] symmetric tilt boundary", "disorientation_deg": 22.8, "series": ["The resistance of grain boundaries in Cu (fcc): symmetric tilt about [1-10]", "The resistance of the Σ51 (117)[1-10] symmetric tilt boundary in cubic conductors"], "method": "Landauer transmission at zero bias between two semi-infinite perfect crystals, from plane-wave PAW DFT in our DFT code, in r²SCAN, PBEsol and LAK (the meta-GGA of Lebeda, Aschebrock and Kümmel), all on one structure. The junction's potential comes from a slab of 96 atoms, with about 15 Å or more of each crystal, k-points that span 38 Å or more, a Gaussian smearing of 0.1 eV and no search for lower electronic states. The program then solved that slab again with Fermi–Dirac occupations at 300 K, on k-points that it chose for an error of 1% in the resistance (666 inequivalent ones in r²SCAN, where the table of runs counts the first run's). Each crystal's potential comes from a bulk run of its own. The plane waves fade out smoothly around 450 eV in r²SCAN, 360 eV in PBEsol and 570 eV in LAK. The conductance per area, G, is averaged over the electrons' energies at 300 K, with the atoms at rest, and is summed over 1,554 inequivalent k-points in r²SCAN, which the program refined. With G₁ and G₂ the perfect crystals' ballistic conductances, the specific resistance is 1/G − (1/G₁ + 1/G₂)/2, a formula that takes the arriving electrons' directions to be randomised. 1 fΩ m² is 10⁻¹⁵ Ω m².", "structure_found_by": "The clean boundary is flat, ordered and at 0 K. 1,466 trials on interatomic potentials, ranked by the learned potential PET-MAD, proposed its forms. r²SCAN relaxed the best in a periodic bicrystal, whose boundaries are about 12 Å apart, and this is the lowest that ended soundly, or the simplest that ties with it. It was then set between two perfect crystals at r²SCAN's lattice, which were held at the offset of that bicrystal's grains, and r²SCAN relaxed the 18 Å between them again, in a slab with about 7 Å or more of each.", "tests": "On 15 ordered grain boundaries in 11 conductors, 25 Å of each crystal in the slab changed the resistance by at most 0.5%. Relaxing a region about 10 Å thicker around each of those boundaries changed its resistance by at most 2%. As a second code, SIESTA with TBtrans repeated 200 of our smaller ordered boundaries in PBEsol, on the same structures and by the same formula. Of those, 95 had a guest, and 183 were drawn at random. It gave no result on 2 more. Our DFT code's whole resistance differed from SIESTA's by a median 1.3%, and by at most 20%.", "lab_check": "This method missed its lab check. As a share of what measured polycrystals show for each boundary crossed, which is itself uncertain by up to twofold, the median resistance of clean coincidence boundaries was about 90% in Al, 20% in Cu and 20% in Ni. Against less certain measurements it was about 50% in Au and 80% in Mo. Aluminium's coherent twin resisted 9 times as much as in its one measurement, in each of two programs. Earlier studies by this method missed too, as real boundaries in bulk metals resisted more than the calculated ones.", "results": {"r²SCAN": {"specific_resistance_fOhm_m2": 0.123, "conductance_per_fOhm_m2": 0.9868, "perfect_crystal's_ballistic_conductance_per_fOhm_m2": 1.12, "percent_of_channels_reflected": 12.2, "program's_estimate_of_the_k_sum's_error_in_the_conductance_percent": 0.1}, "PBEsol": {"specific_resistance_fOhm_m2": 0.124, "conductance_per_fOhm_m2": 0.989, "perfect_crystal's_ballistic_conductance_per_fOhm_m2": 1.13, "percent_of_channels_reflected": 12.2, "program's_estimate_of_the_k_sum's_error_in_the_conductance_percent": 0.2}, "LAK": {"specific_resistance_fOhm_m2": 0.127, "conductance_per_fOhm_m2": 0.9814, "perfect_crystal's_ballistic_conductance_per_fOhm_m2": 1.12, "percent_of_channels_reflected": 12.5, "program's_estimate_of_the_k_sum's_error_in_the_conductance_percent": 0.3}}, "range_across_methods_as_percent_of_their_mean": 3.1, "resistivity_that_one_such_boundary_across_a_line_every_10_nm_would_add_uOhm_cm": {"r²SCAN": 1.23, "PBEsol": 1.24, "LAK": 1.27}, "the_boundary": {"about": "In r²SCAN, for the clean boundary in the periodic bicrystal. A bond joins atoms within 3.05 Å. An atom is disturbed if its neighbours lie, as a root mean square, over a tenth of the shortest bond from their places in either grain.", "lattice_constants_A": [3.576, 3.576, 3.576], "energy_J_m2": 0.809, "excess_volume_A3_per_A2": 0.26, "repeat's_area_A2": 22.8, "the_boundary's_plane_is": "no mirror or glide plane", "disturbed_atoms_per_nm2": 57.0, "net_bonds_missing_per_nm2": 8.8, "shortest_distances_A": {"bicrystal": {"Cu–Cu": 2.38}, "bulk": {"Cu–Cu": 2.53}}}, "its_electrons": {"method": "r²SCAN", "percent_reflected_at_0.15_eV_below_the_Fermi_level_at_it_and_0.15_eV_above": [12, 12, 13], "least_and_most_Bader_charge_e": {"between_the_crystals": {"Cu": [-0.04, 0.06]}, "in_the_lower_crystal": {"Cu": 0.0}}}, "structure": {"repeat_in_the_plane_A": [[2.5284, 0.0, 0.0], [1.2642, 9.0281, 0.0]], "lower_crystal": {"fills_the_heights_below_A": 3.28, "vectors_A": [[-2.5284, 0.0, 0.0], [1.2642, -9.0281, 0.0], [0.0, 2.4783, 0.5007]], "atoms_A": [["Cu", 3.16, 8.516, 6.034]]}, "atoms_between_A": [["Cu", 1.896, 5.149, 3.523], ["Cu", 1.896, 7.638, 4.042], ["Cu", 0.632, 1.092, 4.538], ["Cu", 0.632, 3.547, 5.025], ["Cu", 3.16, 6.028, 5.515], ["Cu", 3.16, 8.558, 6.043], ["Cu", 1.896, 1.968, 6.573], ["Cu", 1.896, 4.407, 7.01], ["Cu", 1.896, 6.958, 7.458], ["Cu", 0.632, 0.407, 8.114], ["Cu", 0.632, 2.817, 8.628], ["Cu", 3.16, 5.381, 8.901], ["Cu", 3.16, 7.761, 9.466], ["Cu", 1.896, 1.201, 10.284], ["Cu", 1.896, 3.978, 10.452], ["Cu", 3.16, 5.952, 11.322], ["Cu", 1.896, 8.218, 11.502], ["Cu", 0.632, 2.672, 11.998], ["Cu", 1.896, 0.748, 12.926], ["Cu", 1.896, 4.643, 13.254], ["Cu", 3.16, 7.136, 13.401], ["Cu", 0.632, 2.404, 14.361], ["Cu", 1.896, 8.814, 14.838], ["Cu", 1.896, 6.298, 15.322], ["Cu", 1.896, 3.929, 15.801], ["Cu", 1.896, 1.41, 16.305], ["Cu", 3.16, 7.936, 16.815], ["Cu", 3.16, 5.474, 17.338], ["Cu", 0.632, 3.001, 17.801], ["Cu", 0.632, 0.515, 18.303], ["Cu", 1.896, 7.068, 18.825], ["Cu", 1.896, 4.581, 19.326], ["Cu", 1.896, 2.107, 19.804], ["Cu", 3.16, 8.662, 20.314], ["Cu", 3.16, 6.177, 20.818], ["Cu", 0.632, 3.694, 21.32]], "upper_crystal": {"fills_the_heights_above_A": 21.565, "vectors_A": [[2.5284, 0.0, 0.0], [-1.2642, 9.0281, 0.0], [0.0, -2.4783, 0.5007]], "atoms_A": [["Cu", 0.632, 0.512, 18.311]]}}, "run_times": ["r²SCAN relaxation between two leads, in our DFT code (64 atoms): 13 s on one H200.", "r²SCAN transmission in our DFT code (96 atoms): 648 s on one H200.", "PBEsol transmission in our DFT code (96 atoms): 231 s on one H200.", "LAK transmission in our DFT code (96 atoms): 880 s on one H200."]}